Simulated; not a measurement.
{"formula": "NaBiNiO4", "space_group": "Imma", "property": "effective masses", "method": {"name": "r²SCAN+U without spin–orbit coupling or phonons, as the bare bands' conductivity masses, averaged over each edge's carriers at 300 K", "program": "The DFT code and BoltzTraP2 26.3.1", "known_error": "We have no test on magnets, whose masses depend strongly on the functional and the U."}, "notes": ["A carrier's mass is the harmonic mean over directions.", "The distance to the next band is the least at one k-point, among the states within 0.1 eV of the edge.", "Spin–orbit coupling on its heavy atoms can change the masses markedly.", "The moments are held in their order, which a real crystal may have lost at 300 K. Another order, even of nearly the same energy, can halve or double a heavy mass.", "Values are capped at 50 mₑ. A heavier mass is only rough, and the interpolation's noise can make it far too light.", "These masses can depend strongly on the U, and with the same U two codes differed by a quarter in one of our tests. Real carriers in such a crystal may hop as small polarons, which are left out.", "The remaining notes are on the crystal's structure and ground state.", "In our tests on oxides of divalent Mn or Ni, the gap in r²SCAN with a U was mostly too narrow, by up to 1.8 eV.", "r²SCAN+U can choose the wrong magnetic order, or give one to a crystal that really has none."], "caution": "Some of these results are doubtful; see the notes after them.", "values": {"electron_mass_mₑ": 0.54, "electron_masses_by_direction_mₑ": {"along b": 0.46, "along c": 0.53, "along a": 0.65}, "electron_density_of_states_mass_mₑ": 0.53, "effective_density_of_conduction_states_at_300_K_per_cm3": 9.6e+18, "distance_to_the_next_conduction_band_of_its_spin_eV": 1.04, "hole_mass_mₑ": 2.4, "hole_masses_by_direction_mₑ": {"along a": 0.79, "along b": "over 50", "along c": "over 50"}, "hole_density_of_states_mass_mₑ": 7.7, "effective_density_of_valence_states_at_300_K_per_cm3": 5.3e+20, "distance_to_the_next_valence_band_of_its_spin_eV": 0.27}, "structure": {"cell": {"a": 6.311, "b": 6.612, "c": 8.845}, "sites": [["Na", "4e", 0, 0.25, 0.6392], ["Bi", "4a", 0, 0, 0], ["Ni", "4c", 0.25, 0.25, 0.25], ["O", "8h", 0, 0.0394, 0.2309], ["O", "8i", 0.223, 0.25, 0.0105]], "relaxed_in": "r²SCAN+U (U = 2.4 eV on Ni)", "starting_structure": "a calculated one from the Alexandria database"}, "ground_state": {"method": "r²SCAN+U", "program": "dft", "energy_above_hull_meV_per_atom": 24, "magnetic_order": "antiferromagnetic"}, "notes_on_the_results": {"notes": ["Holes: 0.79 mₑ along a, 220 along b and 2000 along c, with a harmonic mean of 2.36. Their density-of-states mass, with all bands and valleys, is 7.67 mₑ. At the edge's own wavevector, the next band of its spin lies 0.34 eV lower. Among the states within 0.1 eV of the edge, that vertical distance falls to about 0.27 eV.", "The gap of these bands, 0.76 eV, is well under HSE06's, 1.72, but HSE06 can overstate the gaps of such compounds, so either may be the nearer.", "The magnetic cell is twice as large as the crystal's primitive cell. That folds the bands, so the next band can be the same one, brought from another wavevector.", "The remaining notes are on the crystal's structure and ground state.", "The ground state's band edges weren't searched for again with spin–orbit coupling, so its gap with that may be too wide."]}, "run_times": {"this_property": ["r²SCAN+U single point with band energies, 6 runs (28 atoms, 96 k-points, spin-polarised): from 18 s (bands at 36 k-points) to 2.8 min (bands at 320 k-points) on 16 vCPUs, summing to 7.7 min.", "BoltzTraP2, band interpolation and Boltzmann transport (28 atoms, 8 bands, 431 irreducible k-points): 15 s on 4 vCPUs (AMD EPYC).", "Together these used 2.1 vCPU-hours."]}}